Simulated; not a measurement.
{"formula": "Ba6Rh2Te", "space_group": "P-31m", "property": "magnetic moments under pressure", "method": {"name": "r²SCAN, from cells of slightly less and more volume with the shape and atoms relaxed, at 0 K", "program": "dft", "known_error": "In our tests of r²SCAN on three strongly magnetic metals, the net moment's fall with pressure was within 12% of the measured one in two of them, but three times too small in YFe₂, and in 29 crystals whose d ln m/d ln V was 1 or more, another meta-GGA found no magnetic order in half, and typically differed by a factor of two in the rest."}, "notes": ["The values leave out spin–orbit coupling.", "The remaining notes are on the crystal's structure and ground state.", "r²SCAN can give a metal moments that are too large, or that the real one lacks, and can choose the wrong order."], "values": {"log_moment_slope_with_log_volume": -0.83, "hydrostatic_bulk_modulus_GPa": 19.5}, "structure": {"cell": {"a": 7.909, "c": 7.745}, "sites": [["Ba", "6k", 0.3542, 0, 0.2215], ["Rh", "2c", "1/3", "2/3", 0], ["Te", "1b", 0, 0, 0.5]], "relaxed_in": "r²SCAN", "starting_structure": "a calculated one from the Alexandria database"}, "ground_state": {"method": "r²SCAN", "program": "dft", "energy_above_hull_meV_per_atom": 86, "magnetic_order": "ferromagnetic"}, "notes_on_the_results": {"notes": ["With 2% less and more volume (steps of 0.02 in ln V), and the shape and atoms relaxed, in the same magnetic order, the pressure changes by +0.41 and −0.37 GPa, which is a bulk modulus of 19.5 GPa. Each 1% of volume changes a by 0.27% and c by 0.45%.", "The integral of the spin density's size, which is 0.16 μB per atom, changes by +1.43% when squeezed and by −1.88% when stretched, so d ln m/d ln V is −0.83. The net moment changes by −0.054 and +0.064 μB per formula unit."]}, "run_times": {"this_property": ["r²SCAN relaxation in a fixed cell, 5 runs (9 atoms, 7×7×7 k-mesh, spin-polarised): from 38 s (1 step) to 81 s (3 steps) on 16 vCPUs (Intel Xeon), summing to 4.6 min."]}}